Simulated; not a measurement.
{"formula": "Li2O2", "space_group": "P6_3/mmc", "property": "infrared spectrum", "method": {"name": "r²SCAN, from the harmonic vibrations at Γ and the Born charges", "program": "dft", "known_error": "In our tests of r²SCAN on 200 measured infrared and Raman lines of 41 crystals, half of the frequencies were within 1.6% and nine in ten within 7%, soft ones worst, but no intensity was compared with a measurement."}, "notes": ["By symmetry, the optical modes are A1g + E1g + 2E2g, seen in Raman spectra alone; 2A2u + 2E1u, seen in infrared spectra alone; and 2B1g + 2B2u + 2E2u, seen in neither.", "The lines are at their harmonic, transverse frequencies. Stability away from Γ wasn't calculated. Only some are described one by one, mostly the strongest. Intensities are areas, averaged over directions and for a mole of the formula as it's written. A relative one has the largest as 100, and is null where symmetry forbids the line. Brackets give the direction of the field that is absorbed. Only the main shares of the kinetic energy are given. A line with no motion named may still stretch bonds.", "The remaining notes are on the crystal's structure and ground state.", "The gap in r²SCAN is typically 20 to 30% too narrow, by our tests."], "caution": "Some of these results are doubtful; see the notes after them.", "values": {"infrared_active_lines": 4, "strongest_line_cm-1": 525, "its_intensity_km_per_mol": 466, "total_intensity_km_per_mol": 1300, "highest_polar_longitudinal_frequency_cm-1": 705, "lines": [{"frequency_cm-1": 136, "symmetry": "E2g", "relative_intensity": null, "raman_active": true, "kinetic_energy": "O 83%, Li 17%", "motion": "shifts O₂ groups"}, {"frequency_cm-1": 284, "symmetry": "A2u (∥ c)", "relative_intensity": 86, "raman_active": false, "kinetic_energy": "Li 70%, O 30%"}, {"frequency_cm-1": 320, "symmetry": "E1u (⊥ c)", "relative_intensity": 92, "raman_active": false, "kinetic_energy": "Li 86%"}, {"frequency_cm-1": 525, "symmetry": "E1u (⊥ c)", "relative_intensity": 100, "raman_active": false, "kinetic_energy": "Li 84%, O 16%"}, {"frequency_cm-1": 835, "symmetry": "A1g", "relative_intensity": null, "raman_active": true, "kinetic_energy": "O 100%", "motion": "stretches O–O"}], "all_absorbing_lines_cm-1": [284, 320, 525, 532], "their_relative_intensities": [86, 92, 100, 2]}, "structure": {"cell": {"a": 3.112, "c": 7.595}, "sites": [["Li", "2a", 0, 0, 0], ["Li", "2c", "1/3", "2/3", 0.25], ["O", "4f", "1/3", "2/3", 0.6494]], "relaxed_in": "r²SCAN", "starting_structure": "a calculated one from the Materials Project"}, "measured": ["The measured highest Raman-active phonon that isn't an LO mode is 790 cm⁻¹, by Raman scattering (quoted by Tian et al., arXiv:1901.06784, 2019).", "A measured frequency includes anharmonicity, which a harmonic one leaves out, and a mode that the measurement doesn't see can lie higher."], "ground_state": {"method": "r²SCAN", "program": "dft", "energy_above_hull_meV_per_atom": 0, "magnetic_order": "none"}, "notes_on_the_results": {"notes": ["The second strongest line, at 320 cm⁻¹, is 92% as strong as the strongest, so a small error could make them change places.", "The Born charges, as means over directions and each element's atoms, are 1.03 for Li and −1.03 for O."]}, "run_times": {"this_property": ["r²SCAN DFPT Γ-point phonons, permittivity and Born charges with their ground state (8 atoms, 324 k-points, 400-point k-mesh for the field's response in a reduced basis): 61 s on 16 vCPUs (Intel Xeon)."]}}